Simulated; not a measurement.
{"formula": "Cr2NiRh", "space_group": "P4/mmm", "property": "altermagnetism and spin splitting", "method": {"name": "r²SCAN", "program": "The DFT code and BoltzTraP2 26.3.1", "known_error": "Its classing of a given order agreed with a second analysis for all 137 antiferromagnets in our tests, and r²SCAN overstated the largest splitting by 40% in the one metal that we set against photoemission (Yang et al., arXiv:2405.12575)."}, "notes": ["In the calculated order, spins are opposed in all of the Cr–Cr pairs at 2.60 Å and in none at 3.68 Å. The real crystal's pattern can be another.", "The remaining notes are on the crystal's structure and ground state.", "r²SCAN puts the magnetic metals Cr, Fe and Co too low in energy beside many of their compounds, so one that has been made can seem unstable, most of all where that element is among its competing phases.", "r²SCAN can give a metal moments that are too large, or that the real one lacks, and can choose the wrong order.", "r²SCAN's large moments on Cr made several metals' volumes over 5% too large in our tests."], "structure": {"cell": {"a": 3.683, "c": 3.715}, "sites": [["Cr", "2e", 0, 0.5, 0.5], ["Ni", "1a", 0, 0, 0], ["Rh", "1c", 0.5, 0.5, 0]], "relaxed_in": "r²SCAN", "starting_structure": "a calculated one from the Alexandria database"}, "values": {"is_altermagnet": true, "largest_spin_moment_within_a_sphere_μB": 2.71, "wave_type": "d", "mean_splitting_in_the_top_1_eV_of_filled_states_eV": 0.132, "mean_splitting_in_the_bottom_1_eV_of_empty_states_eV": 0.13, "largest_splitting_in_those_filled_states_eV": 0.7, "largest_spin_polarisation_of_a_current_percent": 16, "is_clearly_below_other_sorts_of_order": null, "best_other_order_less_best_altermagnet_meV_per_magnetic_atom": 165}, "ground_state": {"method": "r²SCAN", "program": "dft", "energy_above_hull_meV_per_atom": 5, "magnetic_order": "antiferromagnetic"}, "notes_on_the_results": {"notes": ["It is an altermagnet, of d-wave type. No translation or inversion takes one spin's atoms to the other's, but a fourfold rotation does. So the two spins' bands are split, with a sign that changes across two surfaces through Γ. Of the orders that were searched, the best that isn't an altermagnet lies 165 meV per Cr higher. That compares the best order of each sort on the structure and k-points of the search's rougher runs, and so leaves out what each gains by relaxing. An order that alternates from cell to cell is no altermagnet. For each of the 5 distinct ways to double the cell, the one that is most like this order was also run, with no atom moved from this order's own relaxed structure. The lowest of those, which alternates across the (001) planes, lies 165 meV per Cr higher. The energy that is given for the best other order counts the lowest of the doubled cells too.", "The splittings leave out spin–orbit coupling, and are between each band and the same band of the other spin at its k-point. A mean splitting is over a mesh of 1,009 k-points that is skewed to keep off the planes where symmetry allows no splitting. The largest splitting found in the top 1 eV of the filled states is 0.70 eV, between −0.42 and +0.28 eV from the Fermi level, at X. Bands are paired in order of energy, which understates a splitting where they cross. By BoltzTraP2, at 300 K and with one relaxation time for both spins, a current is polarised by up to 16%, one way along [0 1 0] and the other way along [1 0 0]."]}, "run_times": {"this_property": ["r²SCAN single point with band energies (4 atoms, 4,056 k-points, bands at 504 k-points, spin-polarised): 15 s on 16 vCPUs (AMD EPYC).", "BoltzTraP2, band interpolation and Boltzmann transport for one spin (4 atoms, 6 bands, 650 irreducible k-points): 6 s on 16 vCPUs (AMD EPYC).", "r²SCAN single point, 6 runs (spin-polarised): from 14 s (4 atoms, 864 k-points) to 41 s (8 atoms, 432 k-points) on 4 vCPUs (AMD EPYC), summing to 2.6 min.", "Together these used 16 vCPU-minutes."]}}